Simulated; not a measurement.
{"formula": "KMnCl3·2H2O", "space_group": "P-1", "property": "Bader charges", "method": {"name": "r²SCAN+U (U = 1.7 eV on Mn), with Bader's analysis of the density", "program": "our DFT code", "known_error": "In our tests on over 100 crystals, our DFT code's and VASP's mean charges of an element differed by 0.01 e in the median, and by about 0.3 e at most, in perchlorates, where our DFT code's match a calculation with all the electrons."}, "notes": ["A Bader charge is not an oxidation state: in a salt it's usually smaller, and in an alloy it also counts how the atoms share the space.", "Our own script averages the atoms' charges, and gives any maximum of the density on a bond between two like atoms of a non-metal or metalloid to those atoms.", "The remaining notes are on the crystal's structure and ground state.", "In our tests on five chlorides and bromides, the gap in r²SCAN with a U was up to 1.5 eV too narrow.", "r²SCAN+U can choose the wrong magnetic order, or give one to a crystal that really has none."], "caution": "The crystal's structure or ground state is in some doubt; see the notes after the results.", "values": {"mean_charges_e": {"K": 0.88, "Mn": 1.51, "O": -1.26, "H": 0.62, "Cl": -0.78}, "mean_basin_volumes_Å3": {"K": 21.6, "Mn": 10.9, "O": 18.0, "H": 2.2, "Cl": 32.8}}, "structure": {"cell": {"a": 6.412, "b": 6.916, "c": 9.269, "alpha": 69.12, "beta": 88.93, "gamma": 67.57}, "sites": [["K", "2i", 0.0824, 0.1414, 0.1967], ["Mn", "2i", 0.3792, 0.4673, 0.3248], ["O", "2i", 0.267, 0.2149, 0.4808], ["O", "2i", 0.4691, 0.7384, 0.166], ["H", "2i", 0.1056, 0.2653, 0.4927], ["H", "2i", 0.3452, 0.0938, 0.5805], ["H", "2i", 0.3753, 0.2775, 0.8131], ["H", "2i", 0.4537, 0.7529, 0.0573], ["Cl", "2i", 0.0027, 0.3442, 0.8341], ["Cl", "2i", 0.243, 0.7037, 0.4978], ["Cl", "2i", 0.4404, 0.7993, 0.812]], "relaxed_in": "r²SCAN+U (U = 1.7 eV on Mn)", "starting_structure": "a measured one from the Crystallography Open Database"}, "ground_state": {"method": "r²SCAN+U", "program": "our DFT code", "energy_above_hull_meV_per_atom": 0, "magnetic_order": "ferromagnetic", "kind_of_order_is_decided_in_this_method": false}, "notes_on_the_results": {"notes": ["The remaining notes are on the crystal's structure and ground state.", "The magnetic order is undecided, since the lowest states are too close to rank with confidence.", "The gap depends on the order: in r²SCAN+U and on the same k-points, another state, with opposed spins and no net moment, has a gap that is 0.22 eV wider."]}, "run_times": {"this_property": ["Our DFT code, r²SCAN+U single point with Bader charges (22 atoms, 144 k-points, spin-polarised): 52 s on 16 vCPUs (AMD EPYC)."]}}